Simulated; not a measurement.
{"formula": "Rh6IrZn", "space_group": "P4/mmm", "property": "relaxed structure and formation energy", "method": {"name": "r²SCAN", "program": "dft", "known_error": "On alloys and other crystals with few anions or none in our tests, it missed measured formation enthalpies by 0.05 eV per atom and volumes by 1.5% on average. Its competing phases and elements may have used any of our builds. Put on one zero, their energies agreed within 0.13 meV per atom in nine of ten, but about one magnetic run in fifty ended in another state."}, "notes": ["A learned potential took the relaxation's first steps, and DFT finished it. No distortion of lower symmetry was looked for, except any that an order of spins or orbitals brings, so the crystal may be unstable against one.", "The values with spin–orbit coupling rest on a further run, with no atom moved. All the others leave it out.", "The hull is built from a list of measured and predicted phases of these elements, in the same method. Most of those were relaxed by a learned potential and then loosely by DFT, which in a few left the potential's cell as it was.", "In our tests the cohesive energies of 22 transition metals missed by 0.4 eV per atom on average, and a compound carries its elements' errors in proportion.", "The states at the Fermi level are averaged over about 0.1 eV.", "A label such as Rh1 counts that element's sites, in the structure's order.", "The formation energy is relative to fcc Rh, fcc Ir and hcp Zn.", "Our list of phases has no other structure of this formula, so none was compared."], "values": {"formation_energy_eV_per_atom": -0.101, "energy_above_hull_meV_per_atom": 19, "cohesive_energy_eV_per_atom": 5.26, "band_gap_eV": 0.0, "states_at_fermi_level_per_eV_per_atom": 0.84, "unenhanced_sommerfeld_coefficient_mJ_per_K2_per_mol_of_atoms": 1.99, "density_g_per_cm3": 13.21, "volume_Å3_per_atom": 13.75, "magnetic_order": "none", "formation_energy_with_spin_orbit_eV_per_atom": -0.105, "band_gap_with_spin_orbit_eV": 0.0, "states_at_fermi_level_with_spin_orbit_per_eV_per_atom": 0.87, "dimensions_of_bonding": 3, "is_polar": false, "nearest_neighbours_Å": {"Rh–Ir": 2.67, "Rh–Rh": 2.67, "Rh–Zn": 2.69}, "neighbours": {"Rh1": "8 Rh at 2.67 Å and 4 Ir at 2.69 Å [cuboctahedron]", "Rh2": "4 Zn at 2.69 Å and 8 Rh at 2.71 Å [cuboctahedron]", "Rh3": "8 Rh (2 at 2.67, 4 at 2.69 and 2 at 2.71 Å), 2 Ir at 2.67 Å and 2 Zn at 2.71 Å [cuboctahedron]", "Ir": "12 Rh (8 at 2.67 and 4 at 2.69 Å) [cuboctahedron]", "Zn": "12 Rh (4 at 2.69 and 8 at 2.71 Å) [cuboctahedron]"}, "shortest_distances_of_other_pairs_Å": {"Ir–Ir": 3.8, "Zn–Zn": 3.8, "Ir–Zn": 3.8}, "lowest_mixture_of_other_formulas": [{"formula": "Rh4Ir", "space_group": "I4/m", "share_of_atoms": 0.625, "formation_energy_eV_per_atom": -0.018, "structure_is_from": "Alexandria"}, {"formula": "RhZn", "space_group": "Pm-3m", "share_of_atoms": 0.25, "formation_energy_eV_per_atom": -0.436, "structure_is_from": "the Materials Project"}, {"formula": "Rh", "share_of_atoms": 0.125}], "energy_above_that_mixture_meV_per_atom": 19}, "structure": {"cell": {"a": 3.802, "c": 7.609}, "sites": [["Rh", "1a", 0, 0, 0], ["Rh", "1b", 0, 0, 0.5], ["Rh", "4i", 0, 0.5, 0.2468], ["Ir", "1c", 0.5, 0.5, 0], ["Zn", "1d", 0.5, 0.5, 0.5]], "relaxed_in": "r²SCAN", "before_relaxation": {"source": "a calculated one from the Alexandria database", "space_group": "P4/mmm", "cell": {"a": 3.846, "c": 7.673}, "sites": [["Rh", "1a", 0, 0, 0], ["Rh", "1b", 0, 0, 0.5], ["Rh", "4i", 0, 0.5, 0.2466], ["Ir", "1c", 0.5, 0.5, 0], ["Zn", "1d", 0.5, 0.5, 0.5]]}}, "notes_on_the_results": {"notes": ["No lower state came from starting with parallel or opposed spins."]}, "run_times": {"relaxation_and_ground_state": ["The learned potential PET-MAD, first guess at the structure, which DFT may not use (8 atoms): 7 s on 4 vCPUs (AMD EPYC).", "r²SCAN single point, 18 runs: from 5 s (8 atoms, 294 k-points, light settings) to 19 s (16 atoms, 196 k-points, spin-polarised, light settings) on 4 vCPUs (Intel Xeon), summing to 3.0 min.", "r²SCAN single point (16 atoms, 192 k-points, spin-polarised, light settings): 21 s on 16 vCPUs (Intel Xeon).", "r²SCAN relaxation (8 atoms, 384 k-points, 4 steps): 12 s on 4 vCPUs (Intel Xeon).", "r²SCAN relaxation (8 atoms, 810 k-points, 4 steps): 8 s on 16 vCPUs (Intel Xeon).", "r²SCAN single point with band energies (8 atoms, 384 k-points, bands at 175 k-points): 13 s on 4 vCPUs (Intel Xeon).", "r²SCAN single point with density of states (8 atoms, 216 k-points, 1,728-point k-mesh for the density of states): 14 s on 4 vCPUs (Intel Xeon).", "r²SCAN+SOC single point with density of states (8 atoms, 216 k-points, 1,728-point k-mesh for the density of states): 19 s on 16 vCPUs (Intel Xeon).", "Together these used 28 vCPU-minutes."]}}